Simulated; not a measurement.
{"material": "amorphous Al₀.₉Ba₀.₁O₁.₄₅ on monolayer MoSe₂", "family": "amorphous insulators on monolayer channels", "design": {"channel": "MoSe2", "host": "Al", "guest": "Ba", "share": 0.1, "nitrogen": 0}, "what": "one periodic stack of amorphous Al₀.₉Ba₀.₁O₁.₄₅ and monolayer MoSe₂, with two interfaces", "formula": "Al52Ba6Mo12H8O88Se24", "method": "A stack is periodic, with one perfect trigonal prismatic sheet of 12 formula units between the two faces of a film of the insulator. The film was melted and quenched alone by the learned potential PET-MAD, with every mass set to 25 u, and four hydrogens on each face, which extra anions balance (two H₂O in an oxide). Restraints kept it within 21 Å, the anions apart, and each hydrogen on an anion near its face. That potential, with D3's dispersion, laid the sheet on the film and set the stack's height. Then r²SCAN+rVV10 relaxed its atoms for up to about eight steps at Γ, and r²SCAN at one other k-point lined up the sheet and the film's middle by the potentials at their atoms. The insulator's edges are medians over 6 cells of the glass alone, which PET-MAD quenched and r²SCAN relaxed. They are from PBE0 with 1/ε∞ of exact exchange, in one snapshot of PET-MAD's zero-point and 300 K vibrations. The sheet is cut from the 2H crystal, as r²SCAN+rVV10 relaxes that. Its edges are the free sheet's in HSE06, each moved as spin–orbit coupling moves r²SCAN's. The code is our DFT code, but for the crystal, the spin–orbit shifts and the glass's ε∞, which are VASP's.", "check_against_measurements": {"summary": "This method failed its check, against 20 barriers for holes by photoemission on MoS₂ and WS₂ of one or more layers. A change of insulator was 1.31 eV off (root mean square), where 0.5 was allowed and predicting no change gives 1.28. The values were 1.0 eV off, and the worst, one each of TiO₂ and ZnO, 2.5 eV. Three changes of channel on silica were 0.95 eV off, against 0.57. Six conduction edges by internal photoemission were from 0.4 eV too low to 1.4 eV too high. These figures are from before hydrogen was tethered to the anions in the melt. The channel's gap, which the barrier for electrons subtracts, is unchecked, as are the density, the permittivity and the bonds.", "properties": {}}, "caveats": ["The barriers rest on the dipoles of the film's faces, which the potential and the assumed amount of hydrogen set, and the standard errors leave that out. The potential feels no long-range field, and nothing keeps a film unpolarised. So a stack's barriers are for the film's middle, between faces whose own can differ by 2 eV. An insulator that is grown on a sheet may meet it quite differently, and its screening of the sheet's gap isn't included.", "A stack has a gap if r²SCAN gives it over 0.3 eV at its one k-point. The others are averaged in, and the mean is unsound if they are the majority.", "By our own rule, a cell is partly crystallised if its cations' strongest Bragg peak is over half a perfect crystal's. Glassy ones have 0.15 to 0.4 of it, and some lie between.", "The hybrid's gaps of these glasses can miss those of real films by about 2 eV either way. Silica's is 9.9 eV against a measured 8.9 (Afanas'ev and Stesmans, 2000).", "The quick quench leaves defects in some films, such as molecules of water, or silicon with under four anions."], "this_stack": {"electron_barrier_ev": 1.877, "hole_barrier_ev": 3.504, "r2scan_gap_at_one_k_point_ev": 1.964}, "mean_of_all_stacks": {"electron_barrier_ev": 2.26, "hole_barrier_ev": 3.121, "percent_with_a_gap": 100.0}, "partly_crystallised": false, "strongest_bragg_peak_of_the_cations": 0.179, "closest_pair_across_without_hydrogen": {"atoms": "Se–O", "angstrom": 2.82}, "hydrogens_on_no_anion": 0, "oxygens_with_two_or_more_hydrogens": 0, "quench_ps": 14.1, "structure_from_learned_potential": {"lattice_angstrom": [[11.46, 0.0, 0.0], [-5.73, 9.924, 0.0], [0.0, 0.0, 26.311]], "sites_fractional": [["Mo", 0.1644, 0.6663, 0.0554], ["Se", 0.8342, 0.3361, 0.9924], ["Se", 0.8352, 0.3368, 0.1181], ["Mo", 0.333, 0.0039, 0.057], ["Se", 0.0001, 0.6696, 0.992], ["Se", 0.0007, 0.6699, 0.1181], ["Mo", 0.1679, 0.1697, 0.0555], ["Se", 0.8346, 0.8358, 0.9922], ["Se", 0.8341, 0.8373, 0.1183], ["Mo", 0.334, 0.5026, 0.0557], ["Se", 0.0026, 0.1703, 0.992], ["Se", 0.0007, 0.1698, 0.1179], ["Mo", 0.5008, 0.8363, 0.0562], ["Se", 0.1684, 0.5025, 0.992], ["Se", 0.1673, 0.5021, 0.1185], ["Mo", 0.501, 0.3368, 0.0554], ["Se", 0.1683, 0.0033, 0.9929], ["Se", 0.1663, 0.0033, 0.1193], ["Mo", 0.6683, 0.6703, 0.0555], ["Se", 0.3344, 0.3364, 0.9925], ["Se", 0.3347, 0.3363, 0.1183], ["Mo", 0.8353, 0.0032, 0.0548], ["Se", 0.5007, 0.6698, 0.9929], ["Se", 0.5007, 0.6696, 0.1188], ["Mo", 0.6681, 0.1698, 0.0558], ["Se", 0.3305, 0.8372, 0.9952], ["Se", 0.3315, 0.8337, 0.1181], ["Mo", 0.8344, 0.5034, 0.0551], ["Se", 0.5001, 0.1688, 0.9932], ["Se", 0.5021, 0.1712, 0.1187], ["Mo", 0.0007, 0.8366, 0.0555], ["Se", 0.6673, 0.5031, 0.9925], ["Se", 0.6675, 0.5034, 0.1178], ["Mo", 0.0019, 0.3367, 0.0551], ["Se", 0.6676, 0.0035, 0.9928], ["Se", 0.6691, 0.0032, 0.118], ["O", 0.4902, 0.976, 0.2009], ["Al", 0.8369, 0.1753, 0.5884], ["Al", 0.8217, 0.8468, 0.8102], ["Al", 0.8165, 0.7461, 0.5191], ["O", 0.6937, 0.8075, 0.5355], ["Al", 0.7732, 0.5906, 0.6952], ["Al", 0.5044, 0.7411, 0.8554], ["O", 0.9306, 0.3049, 0.5453], ["O", 0.3092, 0.0858, 0.7511], ["O", 0.3882, 0.5762, 0.8664], ["O", 0.4132, 0.789, 0.8069], ["Al", 0.6455, 0.3721, 0.3657], ["Al", 0.333, 0.6881, 0.5163], ["O", 0.7092, 0.3868, 0.4282], ["O", 0.3387, 0.8497, 0.5074], ["Al", 0.0195, 0.0523, 0.5636], ["Al", 0.3013, 0.6307, 0.6149], ["O", 0.6363, 0.0461, 0.3779], ["O", 0.5888, 0.4984, 0.3669], ["Ba", 0.1499, 0.6712, 0.3323], ["O", 0.5266, 0.2087, 0.3505], ["O", 0.4691, 0.4248, 0.8239], ["O", 0.1845, 0.0819, 0.8485], ["O", 0.5544, 0.4643, 0.245], ["Al", 0.3555, 0.8724, 0.8478], ["O", 0.3043, 0.4708, 0.2279], ["O", 0.7575, 0.4541, 0.314], ["O", 0.9046, 0.7947, 0.8596], ["O", 0.8425, 0.2696, 0.332], ["Al", 0.6197, 0.8711, 0.5796], ["O", 0.7046, 0.454, 0.6522], ["O", 0.5193, 0.0045, 0.2951], ["O", 0.9443, 0.1107, 0.6116], ["Al", 0.5694, 0.4035, 0.7767], ["O", 0.1008, 0.4398, 0.3807], ["O", 0.5053, 0.1769, 0.6712], ["O", 0.9168, 0.863, 0.468], ["O", 0.0224, 0.0431, 0.6991], ["Al", 0.4602, 0.0134, 0.3629], ["Al", 0.3664, 0.6952, 0.7513], ["Al", 0.3745, 0.1963, 0.7008], ["Al", 0.0902, 0.1458, 0.8279], ["O", 0.2727, 0.2498, 0.6652], ["Al", 0.0162, 0.7569, 0.8219], ["O", 0.2578, 0.6527, 0.4515], ["Al", 0.7215, 0.6706, 0.3603], ["O", 0.3832, 0.0269, 0.4287], ["O", 0.4649, 0.4195, 0.6107], ["Al", 0.0146, 0.8813, 0.7079], ["O", 0.4289, 0.0427, 0.8366], ["O", 0.1939, 0.6211, 0.7309], ["Al", 0.7589, 0.5474, 0.4496], ["Al", 0.3847, 0.6132, 0.267], ["O", 0.8696, 0.761, 0.6704], ["O", 0.3679, 0.3104, 0.5215], ["Al", 0.9783, 0.7669, 0.4404], ["O", 0.7089, 0.2174, 0.2516], ["Al", 0.2245, 0.4982, 0.4257], ["O", 0.182, 0.0963, 0.5863], ["O", 0.7391, 0.63, 0.5755], ["O", 0.7316, 0.5275, 0.759], ["Ba", 0.0892, 0.2842, 0.3076], ["O", 0.4536, 0.8417, 0.8942], ["Al", 0.4121, 0.4459, 0.3577], ["Al", 0.0973, 0.1989, 0.6521], ["O", 0.6689, 0.7953, 0.8421], ["O", 0.0104, 0.1158, 0.5064], ["O", 0.4365, 0.1881, 0.2491], ["O", 0.4419, 0.7593, 0.5806], ["Al", 0.2013, 0.4724, 0.712], ["O", 0.7948, 0.2534, 0.6416], ["O", 0.845, 0.3433, 0.7476], ["Al", 0.3825, 0.1782, 0.3113], ["Al", 0.687, 0.9333, 0.4031], ["Al", 0.5851, 0.7148, 0.4844], ["Al", 0.5364, 0.1175, 0.2384], ["O", 0.3089, 0.7152, 0.259], ["O", 0.6785, 0.0425, 0.5687], ["O", 0.8051, 0.1025, 0.7172], ["O", 0.7517, 0.7018, 0.2928], ["O", 0.3272, 0.2877, 0.3293], ["Al", 0.7186, 0.544, 0.2655], ["O", 0.1939, 0.8481, 0.8308], ["Al", 0.6983, 0.8324, 0.2946], ["O", 0.965, 0.5906, 0.8177], ["O", 0.84, 0.5302, 0.229], ["Al", 0.876, 0.4998, 0.7661], ["O", 0.3538, 0.4497, 0.4196], ["Al", 0.983, 0.0337, 0.4491], ["O", 0.0619, 0.3194, 0.6914], ["O", 0.3255, 0.5294, 0.6621], ["Al", 0.6341, 0.7755, 0.6974], ["Al", 0.8325, 0.3682, 0.2804], ["Al", 0.8845, 0.2696, 0.6998], ["O", 0.5495, 0.7685, 0.2585], ["O", 0.3721, 0.555, 0.3281], ["O", 0.1203, 0.0596, 0.4122], ["O", 0.6069, 0.6105, 0.6876], ["O", 0.2875, 0.014, 0.3373], ["O", 0.495, 0.7926, 0.7103], ["O", 0.0082, 0.4464, 0.2647], ["O", 0.7599, 0.8529, 0.7449], ["Al", 0.1125, 0.6901, 0.6919], ["O", 0.694, 0.8416, 0.6348], ["O", 0.5774, 0.8387, 0.4512], ["O", 0.3304, 0.5219, 0.7601], ["Ba", 0.8908, 0.2837, 0.4329], ["O", 0.6836, 0.8012, 0.3629], ["O", 0.3656, 0.8365, 0.3759], ["Al", 0.1057, 0.3821, 0.545], ["Al", 0.3431, 0.4197, 0.4862], ["O", 0.601, 0.2829, 0.8017], ["O", 0.4247, 0.5952, 0.5047], ["O", 0.2083, 0.5602, 0.5575], ["O", 0.9002, 0.6433, 0.4901], ["O", 0.164, 0.3136, 0.8219], ["Al", 0.6547, 0.2824, 0.6374], ["Al", 0.6299, 0.4625, 0.5928], ["Al", 0.7108, 0.1074, 0.3122], ["O", 0.1914, 0.6815, 0.637], ["O", 0.1424, 0.8251, 0.422], ["Al", 0.323, 0.4516, 0.8216], ["O", 0.1414, 0.8549, 0.6855], ["O", 0.1714, 0.3914, 0.4825], ["Al", 0.4617, 0.8643, 0.2499], ["O", 0.9407, 0.5945, 0.7077], ["O", 0.8499, 0.6645, 0.3953], ["O", 0.8579, 0.0473, 0.4162], ["Ba", 0.5785, 0.0722, 0.7511], ["O", 0.9695, 0.8332, 0.7723], ["O", 0.6701, 0.6243, 0.4721], ["O", 0.463, 0.3665, 0.7243], ["Al", 0.7999, 0.7789, 0.614], ["O", 0.9338, 0.8695, 0.5699], ["Al", 0.8865, 0.0238, 0.7378], ["Ba", 0.1766, 0.8623, 0.5832], ["O", 0.6234, 0.3116, 0.5733], ["O", 0.9292, 0.0367, 0.8043], ["Al", 0.3091, 0.8311, 0.439], ["Al", 0.2785, 0.0334, 0.8135], ["Al", 0.3042, 0.2782, 0.5847], ["O", 0.7781, 0.0058, 0.292], ["Al", 0.4443, 0.4643, 0.6736], ["Al", 0.2302, 0.0039, 0.4002], ["O", 0.1729, 0.3202, 0.5921], ["Ba", 0.5393, 0.1245, 0.5058], ["H", 0.5116, 0.3661, 0.2406], ["H", 0.8549, 0.5477, 0.1932], ["H", 0.3624, 0.4329, 0.2236], ["H", 0.038, 0.4938, 0.233], ["H", 0.8611, 0.7591, 0.8917], ["H", 0.5099, 0.4623, 0.8564], ["H", 0.4688, 0.8659, 0.9296], ["H", 0.5418, 0.2174, 0.8267]]}, "structure_after_r2scan": {"lattice_angstrom": [[11.46, 0.0, 0.0], [-5.73, 9.924, 0.0], [0.0, 0.0, 26.311]], "sites_fractional": [["Mo", 0.1546, 0.6629, 0.0539], ["Se", 0.8232, 0.332, 0.9907], ["Se", 0.8246, 0.3327, 0.117], ["Mo", 0.3227, 0.9988, 0.0551], ["Se", 0.9896, 0.6653, 0.9905], ["Se", 0.9896, 0.6649, 0.117], ["Mo", 0.1574, 0.1654, 0.0536], ["Se", 0.824, 0.8313, 0.9907], ["Se", 0.8234, 0.8326, 0.1171], ["Mo", 0.3236, 0.499, 0.054], ["Se", 0.9916, 0.166, 0.9901], ["Se", 0.9906, 0.1655, 0.1168], ["Mo", 0.4895, 0.8322, 0.0545], ["Se", 0.1573, 0.4984, 0.9903], ["Se", 0.1568, 0.4977, 0.1174], ["Mo", 0.4902, 0.3321, 0.0535], ["Se", 0.1576, 0.9985, 0.9909], ["Se", 0.1562, 0.9994, 0.1177], ["Mo", 0.6566, 0.6658, 0.0539], ["Se", 0.3239, 0.3327, 0.9903], ["Se", 0.3239, 0.3318, 0.1167], ["Mo", 0.8251, 0.9991, 0.0533], ["Se", 0.4902, 0.6664, 0.9911], ["Se", 0.4898, 0.6655, 0.1175], ["Mo", 0.6571, 0.1659, 0.0544], ["Se", 0.3197, 0.8316, 0.9925], ["Se", 0.3207, 0.8292, 0.1174], ["Mo", 0.8229, 0.4986, 0.0535], ["Se", 0.4894, 0.164, 0.9911], ["Se", 0.491, 0.1669, 0.1174], ["Mo", 0.9905, 0.8323, 0.0541], ["Se", 0.6563, 0.4991, 0.9903], ["Se", 0.6564, 0.4988, 0.1167], ["Mo", 0.9908, 0.3322, 0.0535], ["Se", 0.6575, 0.0001, 0.9918], ["Se", 0.6589, 0.9987, 0.117], ["O", 0.4869, 0.9721, 0.2002], ["Al", 0.8443, 0.1787, 0.5893], ["Al", 0.8325, 0.8565, 0.812], ["Al", 0.8161, 0.7465, 0.52], ["O", 0.6958, 0.8112, 0.5367], ["Al", 0.7856, 0.6039, 0.6952], ["Al", 0.515, 0.7533, 0.8568], ["O", 0.9411, 0.3106, 0.5478], ["O", 0.3235, 0.0964, 0.7516], ["O", 0.3958, 0.5889, 0.8668], ["O", 0.4215, 0.8, 0.8083], ["Al", 0.6368, 0.3644, 0.3668], ["Al", 0.3313, 0.6872, 0.5157], ["O", 0.6921, 0.3785, 0.431], ["O", 0.3256, 0.8421, 0.5068], ["Al", 0.031, 0.0586, 0.5596], ["Al", 0.3088, 0.6399, 0.6156], ["O", 0.6256, 0.0364, 0.3777], ["O", 0.5772, 0.489, 0.365], ["Ba", 0.1559, 0.6396, 0.3338], ["O", 0.5182, 0.2011, 0.3509], ["O", 0.4755, 0.4344, 0.8225], ["O", 0.1981, 0.0966, 0.8487], ["O", 0.56, 0.456, 0.2431], ["Al", 0.3677, 0.8856, 0.8499], ["O", 0.3343, 0.4883, 0.216], ["O", 0.7545, 0.4469, 0.3168], ["O", 0.9169, 0.8071, 0.8613], ["O", 0.8291, 0.2604, 0.3364], ["Al", 0.6241, 0.8798, 0.5797], ["O", 0.7153, 0.4646, 0.6533], ["O", 0.511, 0.9965, 0.2948], ["O", 0.9558, 0.1132, 0.6107], ["Al", 0.5718, 0.4112, 0.7739], ["O", 0.0845, 0.4105, 0.3885], ["O", 0.5204, 0.1889, 0.6721], ["O", 0.9115, 0.8575, 0.4669], ["O", 0.0299, 0.0531, 0.7017], ["Al", 0.4509, 0.0055, 0.3625], ["Al", 0.3759, 0.7059, 0.7531], ["Al", 0.382, 0.2001, 0.6989], ["Al", 0.1015, 0.158, 0.8287], ["O", 0.2696, 0.222, 0.6579], ["Al", 0.0271, 0.7684, 0.8234], ["O", 0.251, 0.6429, 0.4514], ["Al", 0.7114, 0.6594, 0.3589], ["O", 0.3683, 0.0184, 0.4274], ["O", 0.4715, 0.4254, 0.6127], ["Al", 0.0249, 0.8919, 0.7089], ["O", 0.4409, 0.0554, 0.838], ["O", 0.2035, 0.6317, 0.7327], ["Al", 0.7501, 0.5409, 0.4521], ["Al", 0.3851, 0.6084, 0.2632], ["O", 0.8807, 0.7747, 0.6704], ["O", 0.389, 0.3188, 0.5227], ["Al", 0.969, 0.7578, 0.4392], ["O", 0.7036, 0.209, 0.254], ["Al", 0.2148, 0.4822, 0.4303], ["O", 0.199, 0.0934, 0.5713], ["O", 0.7467, 0.6391, 0.578], ["O", 0.7362, 0.5356, 0.7582], ["Ba", 0.0439, 0.2202, 0.3243], ["O", 0.4697, 0.8578, 0.8955], ["Al", 0.3994, 0.4381, 0.3565], ["Al", 0.102, 0.202, 0.6536], ["O", 0.6792, 0.805, 0.8435], ["O", 0.0006, 0.1113, 0.5031], ["O", 0.4325, 0.1829, 0.2489], ["O", 0.4466, 0.7666, 0.5806], ["Al", 0.2112, 0.4831, 0.713], ["O", 0.8082, 0.2629, 0.6424], ["O", 0.8571, 0.3568, 0.7479], ["Al", 0.3759, 0.1729, 0.3108], ["Al", 0.6795, 0.9256, 0.4011], ["Al", 0.5863, 0.7162, 0.4864], ["Al", 0.5317, 0.1117, 0.2386], ["O", 0.3058, 0.7076, 0.2564], ["O", 0.6851, 0.0506, 0.5704], ["O", 0.8148, 0.1134, 0.7192], ["O", 0.7502, 0.6945, 0.2919], ["O", 0.3156, 0.2774, 0.3304], ["Al", 0.7209, 0.5347, 0.2663], ["O", 0.2054, 0.8604, 0.8322], ["Al", 0.6963, 0.8273, 0.294], ["O", 0.9706, 0.601, 0.8188], ["O", 0.8413, 0.5081, 0.2333], ["Al", 0.8823, 0.5107, 0.7671], ["O", 0.3524, 0.4468, 0.4203], ["Al", 0.9744, 0.026, 0.4468], ["O", 0.0736, 0.3274, 0.6927], ["O", 0.3339, 0.5367, 0.6624], ["Al", 0.6456, 0.7904, 0.6986], ["Al", 0.8314, 0.3604, 0.2823], ["Al", 0.895, 0.28, 0.7012], ["O", 0.5488, 0.7671, 0.2582], ["O", 0.361, 0.546, 0.3246], ["O", 0.1074, 0.0493, 0.4073], ["O", 0.6204, 0.6259, 0.6886], ["O", 0.2808, 0.0065, 0.3347], ["O", 0.5043, 0.8031, 0.7118], ["O", 0.0059, 0.4152, 0.2691], ["O", 0.7696, 0.8639, 0.7466], ["Al", 0.1228, 0.7015, 0.6938], ["O", 0.7009, 0.853, 0.6355], ["O", 0.5773, 0.8349, 0.451], ["O", 0.3413, 0.5338, 0.7607], ["Ba", 0.8676, 0.2665, 0.4408], ["O", 0.6766, 0.792, 0.3618], ["O", 0.3592, 0.8292, 0.3764], ["Al", 0.1147, 0.3861, 0.5484], ["Al", 0.3551, 0.4242, 0.4876], ["O", 0.6059, 0.2923, 0.7988], ["O", 0.4261, 0.5973, 0.5065], ["O", 0.2117, 0.5638, 0.5596], ["O", 0.8962, 0.6398, 0.4909], ["O", 0.1721, 0.3252, 0.8214], ["Al", 0.6696, 0.294, 0.6377], ["Al", 0.6376, 0.471, 0.5942], ["Al", 0.7009, 0.101, 0.3131], ["O", 0.1966, 0.6854, 0.639], ["O", 0.1314, 0.8141, 0.4196], ["Al", 0.3312, 0.4636, 0.8225], ["O", 0.1515, 0.8656, 0.6863], ["O", 0.1824, 0.3878, 0.4881], ["Al", 0.4567, 0.8586, 0.2488], ["O", 0.9504, 0.6081, 0.7092], ["O", 0.8355, 0.653, 0.3967], ["O", 0.8535, 0.042, 0.4114], ["Ba", 0.5822, 0.078, 0.75], ["O", 0.979, 0.8431, 0.7734], ["O", 0.6649, 0.6193, 0.4763], ["O", 0.4602, 0.3732, 0.7218], ["Al", 0.8079, 0.7924, 0.6143], ["O", 0.9381, 0.8761, 0.5685], ["Al", 0.8953, 0.0347, 0.7405], ["Ba", 0.1544, 0.8387, 0.579], ["O", 0.6349, 0.323, 0.5742], ["O", 0.9394, 0.0467, 0.8068], ["Al", 0.2986, 0.8233, 0.4385], ["Al", 0.2907, 0.0454, 0.8143], ["Al", 0.3115, 0.275, 0.586], ["O", 0.7759, 0.0021, 0.2946], ["Al", 0.4617, 0.4857, 0.6735], ["Al", 0.2171, 0.9912, 0.3962], ["O", 0.1815, 0.3184, 0.5931], ["Ba", 0.4833, 0.14, 0.5096], ["H", 0.5138, 0.3574, 0.2394], ["H", 0.863, 0.5198, 0.1977], ["H", 0.3913, 0.4484, 0.2161], ["H", 0.0455, 0.455, 0.2367], ["H", 0.8768, 0.7758, 0.8942], ["H", 0.5172, 0.4619, 0.8555], ["H", 0.5203, 0.9149, 0.9237], ["H", 0.5504, 0.2271, 0.8247]]}, "definitions": "The barrier for holes is the channel's valence edge less the insulator's, and that for electrons is the insulator's conduction edge less the channel's. By our own rule, the glass's valence edge passes over one filled level for every 20 anions, which in oxides usually puts it 0.2 to 0.7 eV under the highest, and with nitrogen can put it further. Its conduction edge passes over up to as many empty levels that are spread over fewer than ten atoms.", "run_times": ["r²SCAN and HSE06 on the channel in our DFT code, 2 runs (3 to 12 atoms): 10 to 58 s each on 16 vCPUs (AMD EPYC).", "melt, quench and vibrations of the glass with PET-MAD, 6 runs (120 atoms): 1,122 to 2,583 s each on 4 vCPUs (AMD EPYC, Intel Xeon).", "r²SCAN relaxation of the glass in our DFT code, 6 runs (120 atoms): 113 to 193 s each on 16 vCPUs (AMD EPYC, Intel Xeon).", "levels of the glass in our DFT code, once with HSE06 and twice with dielectric-dependent PBE0, 6 runs (120 atoms): 149 to 321 s each on 16 vCPUs (AMD EPYC, Intel Xeon).", "melt and quench of the film with PET-MAD, 16 runs (154 atoms): 941 to 3,355 s each on 4 vCPUs (AMD EPYC, Intel Xeon).", "relaxation of the sheet on the film with PET-MAD and D3, 16 runs (190 atoms): 416 to 954 s each on 4 vCPUs (AMD EPYC, Intel Xeon).", "r²SCAN+rVV10 relaxation of the stack in our DFT code, 16 runs (190 atoms): 68 to 245 s each on 16 vCPUs (AMD EPYC, Intel Xeon)."]}